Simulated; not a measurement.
{"formula": "Ta2V3B6", "space_group": "Cmmm", "property": "orbital make-up of the electronic states", "method": {"name": "r²SCAN, with Löwdin's projections of the states", "program": "our DFT code", "known_error": "In our tests on 61 crystals, our DFT code and VASP agreed within 0.05 eV on a centre and 1 point on a share nine times in ten, but another choice of orbitals often changes a share by 10 to 60% of itself, and typically moves a centre by 0.1 eV, or by 0.3 for an early metal's d and 0.7 for a metal's p."}, "notes": ["Our DFT code projects the states on free atoms' orbitals, made orthogonal by Löwdin's method, and our own script averages over energy, so counts and shares are approximate.", "A shell's centre is the mean energy of the middle 80% of its filled states, over all its element's atoms, and its marks are the means around their 10% and 90% points. Its count includes its share of the bonds, so a formally empty shell has one too.", "Energies are from the Fermi level, and states are counted down to −17 eV. A shell may have gaps between its marks, so its centre is a mean and needn't be a level. Weight in a distant band can pull a mark far out, and the centre too.", "Densities of states are of both spins, and are converged to about 5%, except beside narrow peaks and in dips. Those at the Fermi level are averaged over about 0.1 eV, so beside a steep edge they take in its tail.", "The rest of the states lies in shells that aren't named, such as most elements' outer s, or in no orbital, as between the atoms. Most metals' empty p shells aren't projected on, so their neighbours' counts and shares take in part of that weight.", "These states are calculated without spin–orbit coupling, which would split Ta 5d."], "values": {"filled_shells": {"Ta 5d": {"electrons_per_atom": 4.0, "centre_eV": -3.7, "lower_mark_eV": -8.1, "upper_mark_eV": -1.2}, "V 3d": {"electrons_per_atom": 3.9, "centre_eV": -2.68, "lower_mark_eV": -6.4, "upper_mark_eV": -0.6}, "B 2p": {"electrons_per_atom": 2.6, "centre_eV": -5.26, "lower_mark_eV": -9.8, "upper_mark_eV": -2.6}}, "states_at_the_fermi_level_per_eV_per_atom": 0.33, "mean_states_per_eV_per_atom_in_ranges_from_the_fermi_level": {"−1.5 to 0 eV": 0.28, "−0.3 to 0 eV": 0.31, "0 to 0.3 eV": 0.37, "0 to 1.5 eV": 0.51}, "shares_at_the_fermi_level_percent": {"V 3d": 71, "Ta 5d": 18, "B 2p": 9, "the rest": 2}, "states_at_the_fermi_level_per_eV_per_atom_of_its_element": {"Ta 5d": 0.32, "V 3d": 0.85, "B 2p": 0.053}}, "structure": {"cell": {"a": 3.037, "b": 21.875, "c": 3.155}, "sites": [["Ta", "4i", 0, 0.3825, 0], ["V", "2a", 0, 0, 0], ["V", "4j", 0, 0.1969, 0.5], ["B", "4i", 0, 0.2729, 0], ["B", "4j", 0, 0.0816, 0.5], ["B", "4j", 0, 0.4609, 0.5]], "relaxed_in": "r²SCAN", "starting_structure": "a calculated one from the Open Quantum Materials Database"}, "ground_state": {"method": "r²SCAN", "program": "our DFT code", "energy_above_hull_meV_per_atom": 51, "magnetic_order": "none"}, "notes_on_the_results": {"notes": ["Within 1.5 eV of the Fermi level the density of states, per eV and atom and averaged over about 0.1 eV, is highest (0.68) at +1.40 eV. Within 1.5 eV of the Fermi level it is lowest (0.17) at −0.55 eV."]}, "run_times": {"this_property": ["Our DFT code, r²SCAN single point with density of states (11 atoms, 1,584 k-points, 10,164-point k-mesh for the density of states): 55 s on 16 vCPUs (AMD EPYC)."]}}